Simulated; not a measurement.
{"formula": "KTl(CN)4", "space_group": "I4_1/a", "property": "elastic stiffness", "method": {"name": "r²SCAN, from the stresses under strains of about 1% with the atoms relaxed, at 0 K", "program": "dft", "known_error": "In our tests of r²SCAN on semiconductors and insulators without moments, the bulk modulus was typically 6% from the measured one (167 crystals), and the shear modulus 4%, mostly too high (57)."}, "notes": ["The constants are the independent ones, in Voigt's notation, with x along a and y in the plane of a and b.", "The first three moduli are a polycrystal's, as Hill's means of Reuss's and Voigt's bounds, and they give the sound speeds and the Debye temperature. The hydrostatic bulk modulus is a single crystal's, in the limit of zero pressure. The minimum conductivity is Cahill's estimate of what vibrations alone would carry in the same solid fully disordered, at high temperature, and isn't the crystal's.", "An elastically stable crystal can still have unstable vibrations.", "The values leave out spin–orbit coupling.", "The remaining notes are on the crystal's structure and ground state.", "The gap in r²SCAN is typically 20 to 30% too narrow, by our tests."], "structure": {"origin_choice": 2, "cell": {"a": 7.484, "c": 14.771}, "sites": [["K", "4a", 0, 0.25, 0.125], ["Tl", "4b", 0, 0.25, 0.625], ["C", "16f", 0.1537, 0.0653, 0.7105], ["N", "16f", 0.2179, 0.0149, 0.0053]], "relaxed_in": "r²SCAN", "starting_structure": "a measured one from the Crystallography Open Database"}, "values": {"bulk_modulus_GPa": 10.4, "shear_modulus_GPa": 4.0, "young_modulus_GPa": 10.6, "poisson_ratio": 0.33, "elastically_stable": true, "elastic_constants_GPa": {"C11": 17.8, "C12": 7.4, "C13": 6.9, "C33": 15.6, "C44": 4.6, "C66": 2.3, "C16": 1.1}, "density_g_per_cm3": 2.79, "hydrostatic_bulk_modulus_GPa": 10.4, "bulk_modulus_bounds_GPa": [10.4, 10.4], "shear_modulus_bounds_GPa": [3.7, 4.3], "universal_anisotropy_index": 0.82, "bulk_over_shear_modulus": 2.6, "young_moduli_along_x_y_z_GPa": [12.6, 12.6, 11.8], "linear_compressibilities_along_x_y_z_per_TPa": [29.2, 29.2, 38.3], "longitudinal_sound_speed_km_per_s": 2.37, "transverse_sound_speed_km_per_s": 1.2, "mean_sound_speed_km_per_s": 1.34, "debye_temperature_K": 146, "minimum_lattice_thermal_conductivity_W_per_m_K": 0.35}, "ground_state": {"method": "r²SCAN", "program": "dft", "energy_above_hull_meV_per_atom": 493, "magnetic_order": "none"}, "run_times": {"this_property": ["r²SCAN relaxation in a fixed cell for the elastic constants, 5 runs (20 atoms, 4×4×4 k-mesh): from 10 s (2 steps) to 38 s (5 steps) on 16 vCPUs (Intel Xeon), summing to 2.0 min."]}}